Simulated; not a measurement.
{"material": "amorphous Al₀.₈Er₀.₂O₁.₀₉N₀.₂₇ on Si₃Ge", "family": "amorphous insulators on silicon, germanium and other cubic channels", "design": {"channel": "Si3Ge", "host": "Al", "guest": "Er", "share": 0.2, "nitrogen": 0.2}, "what": "one cell of amorphous Al₀.₈Er₀.₂O₁.₀₉N₀.₂₇", "formula": "Al40Er10N14O54", "method": "Quenched from the melt with the learned potential PET-MAD, which also gave the vibrations, and relaxed with its cell in r²SCAN (our DFT code). The gap with vibrations is from one snapshot, so its difference from the gap at rest is noisy. A gap is at Γ. It passes over one filled level for every 20 anions, and up to as many empty ones that are spread over fewer than ten atoms. Our DFT code is version 0.2.0, and VASP is version 6.6.1, in our patched build r10. PET-MAD gives forces in two ways, as the gradient of its energy and by a quicker direct prediction, which needn't agree with it. This cell was quenched with the gradient, and the glasses in the method's own check against measurements with the direct forces. The optical permittivity is from r²SCAN in VASP.", "check_against_measurements": {"summary": "This method failed its check, against internal photoemission from one group on 12 channels and photoemission from seven groups on silicon. Between channels, a change in the insulator's conduction edge over the channel's valence edge was 0.68 eV off (root mean square), where 0.5 was allowed and predicting no change gives 0.70. A change of insulator was 0.69 eV off for electrons, against 0.64, and 0.87 for holes, against 0.92. Without silica, both were about twice as far off as predicting no change. Against internal photoemission, the conduction edges of insulators other than silica lay 0.5 eV too low on silicon, on average, and 0.5 eV too high on germanium. Barriers for holes were 0.7 eV too high on average, and Al₂O₃'s and HfO₂'s on silicon 0.9 to 2.3 eV too high. Nine of the alloy channels weren't compared, SiGe among them. The channel's gap, which the barrier for electrons subtracts, is unchecked, as are the density, the permittivity and the bonds.", "properties": {}}, "known_limit": "Where our DFT code holds a lanthanide's 4f shell in the core, it uses pslibrary's PAW files with an added f projector. That projector was set by agreement with VASP, so a repeat in VASP isn't wholly independent.", "caveats": ["The learned potential treated Er as Y. DFT has Er with its 4f shell in the core, so the edges leave out any 4f levels.", "By our own rule, a cell is partly crystallised if its cations' strongest Bragg peak is over half a perfect crystal's. Glassy ones have 0.15 to 0.4 of it, and some lie between.", "The hybrid's gaps of these glasses can miss those of real films by about 2 eV either way. Silica's is 9.9 eV against a measured 8.9 (Afanas'ev and Stesmans, 2000)."], "quench_ps": 13.8, "partly_crystallised": false, "density_g_cm3": 4.624, "optical_permittivity_zz": 3.333, "gap_ev": {"r2scan": 3.869, "hse06": 4.758, "dielectric_dependent_pbe0": 5.932, "dielectric_dependent_pbe0_with_vibrations": 5.816}, "cations": {"Al": {"anions_around": 4.45, "median_bond_angstrom": 1.835}, "Er": {"anions_around": 7.1, "median_bond_angstrom": 2.332}}, "largest_force_left_ev_angstrom": 0.034, "structure_from_learned_potential": {"lattice_angstrom": [[11.21, 0.0, 0.0], [0.0, 11.21, 0.0], [0.0, 0.0, 11.21]], "sites_fractional": [["O", 0.7656, 0.9068, 0.4066], ["Al", 0.2889, 0.5851, 0.8984], ["O", 0.719, 0.3692, 0.4574], ["O", 0.234, 0.1583, 0.4549], ["Al", 0.8386, 0.7371, 0.6592], ["O", 0.2293, 0.4376, 0.9114], ["Al", 0.7542, 0.0782, 0.1365], ["Er", 0.8247, 0.3817, 0.038], ["O", 0.4581, 0.2008, 0.4014], ["Al", 0.2034, 0.6341, 0.3229], ["O", 0.0616, 0.3128, 0.8179], ["O", 0.0536, 0.8047, 0.8428], ["N", 0.8656, 0.2768, 0.6846], ["Er", 0.5865, 0.8726, 0.4967], ["O", 0.1, 0.1518, 0.6353], ["O", 0.9606, 0.3727, 0.2737], ["O", 0.0803, 0.6218, 0.4477], ["O", 0.6623, 0.9597, 0.1445], ["Al", 0.9144, 0.6305, 0.9415], ["Al", 0.1562, 0.0383, 0.9094], ["O", 0.1798, 0.3949, 0.1289], ["O", 0.2673, 0.0147, 0.2367], ["O", 0.9926, 0.499, 0.9881], ["O", 0.6426, 0.0724, 0.503], ["O", 0.61, 0.8225, 0.9443], ["Al", 0.717, 0.3243, 0.7196], ["Al", 0.5263, 0.1655, 0.5406], ["Er", 0.0751, 0.972, 0.2313], ["Al", 0.1813, 0.8156, 0.754], ["Al", 0.7699, 0.068, 0.4122], ["O", 0.1698, 0.3873, 0.4004], ["Al", 0.5688, 0.8496, 0.1062], ["N", 0.9502, 0.7536, 0.047], ["Al", 0.6805, 0.5289, 0.5095], ["Al", 0.9048, 0.2249, 0.3015], ["O", 0.2139, 0.7909, 0.3433], ["N", 0.5737, 0.2723, 0.6649], ["Al", 0.6947, 0.5882, 0.2328], ["O", 0.769, 0.85, 0.7512], ["Al", 0.1249, 0.3251, 0.9706], ["N", 0.1666, 0.9303, 0.0376], ["N", 0.0715, 0.5935, 0.2294], ["O", 0.5923, 0.6022, 0.8363], ["Al", 0.9899, 0.1858, 0.7452], ["O", 0.9983, 0.2698, 0.0494], ["Al", 0.4264, 0.6655, 0.1319], ["O", 0.4272, 0.24, 0.8593], ["Al", 0.732, 0.5444, 0.8061], ["N", 0.4469, 0.3263, 0.0909], ["Al", 0.3442, 0.3939, 0.195], ["Al", 0.4522, 0.5694, 0.3977], ["O", 0.3322, 0.577, 0.2253], ["O", 0.2244, 0.967, 0.7833], ["O", 0.2809, 0.6996, 0.7912], ["N", 0.905, 0.1666, 0.4569], ["Al", 0.6142, 0.8844, 0.794], ["Al", 0.1057, 0.7867, 0.9951], ["O", 0.7385, 0.6884, 0.5354], ["O", 0.396, 0.97, 0.4214], ["O", 0.4091, 0.0513, 0.0305], ["O", 0.6102, 0.5436, 0.3578], ["O", 0.7789, 0.1848, 0.0166], ["Al", 0.3173, 0.3078, 0.4216], ["Er", 0.5052, 0.4204, 0.9248], ["O", 0.0538, 0.1655, 0.2789], ["N", 0.7538, 0.1667, 0.2718], ["O", 0.4261, 0.0942, 0.6426], ["Er", 0.6055, 0.3278, 0.2941], ["Er", 0.2615, 0.0076, 0.5895], ["O", 0.4176, 0.5924, 0.991], ["Al", 0.9649, 0.5215, 0.3533], ["Al", 0.3183, 0.951, 0.1016], ["Al", 0.0677, 0.1268, 0.4763], ["N", 0.8784, 0.6242, 0.7774], ["N", 0.8382, 0.634, 0.3046], ["O", 0.1547, 0.4756, 0.6579], ["Er", 0.9703, 0.4588, 0.7012], ["O", 0.4006, 0.4723, 0.7596], ["O", 0.2809, 0.255, 0.2642], ["Al", 0.9309, 0.14, 0.0028], ["Al", 0.5119, 0.1461, 0.7662], ["O", 0.5196, 0.5292, 0.5541], ["Al", 0.1223, 0.3117, 0.2617], ["Al", 0.6272, 0.6674, 0.9743], ["O", 0.0963, 0.9724, 0.4528], ["N", 0.4624, 0.7366, 0.4235], ["O", 0.9078, 0.0188, 0.1027], ["Er", 0.2509, 0.3253, 0.7448], ["O", 0.6067, 0.0368, 0.8119], ["N", 0.4092, 0.8281, 0.1618], ["O", 0.5234, 0.8248, 0.6776], ["O", 0.7054, 0.4397, 0.1705], ["O", 0.1875, 0.652, 0.0072], ["O", 0.9434, 0.7854, 0.5486], ["O", 0.4207, 0.4146, 0.3425], ["Al", 0.3373, 0.1033, 0.342], ["Al", 0.1128, 0.5368, 0.088], ["Al", 0.0884, 0.8069, 0.4678], ["Al", 0.3778, 0.1988, 0.0072], ["N", 0.5965, 0.6795, 0.1351], ["O", 0.9785, 0.8199, 0.3188], ["O", 0.9424, 0.444, 0.5025], ["O", 0.767, 0.5842, 0.9771], ["N", 0.992, 0.0723, 0.868], ["O", 0.2174, 0.1888, 0.9536], ["O", 0.2972, 0.5788, 0.4626], ["Al", 0.8455, 0.7696, 0.4155], ["Al", 0.1672, 0.5028, 0.5089], ["O", 0.3487, 0.3401, 0.5721], ["O", 0.7076, 0.3886, 0.8674], ["Al", 0.4756, 0.4041, 0.6376], ["Al", 0.9531, 0.7064, 0.2071], ["Al", 0.3685, 0.8373, 0.3328], ["Al", 0.8533, 0.3088, 0.5217], ["Er", 0.3969, 0.6803, 0.6278], ["Er", 0.885, 0.9016, 0.9066], ["O", 0.7274, 0.4775, 0.66], ["O", 0.1999, 0.8094, 0.5969]]}, "structure_after_r2scan": {"lattice_angstrom": [[11.041, 0.114, -0.424], [0.114, 11.283, 0.011], [-0.424, 0.011, 11.005]], "sites_fractional": [["O", 0.7568, 0.9057, 0.4003], ["Al", 0.3028, 0.5716, 0.8892], ["O", 0.7096, 0.3669, 0.4542], ["O", 0.2361, 0.1546, 0.46], ["Al", 0.8397, 0.7396, 0.6595], ["O", 0.2469, 0.4271, 0.9153], ["Al", 0.7549, 0.0851, 0.1247], ["Er", 0.8319, 0.3933, 0.0525], ["O", 0.4541, 0.2008, 0.4037], ["Al", 0.2009, 0.6371, 0.3303], ["O", 0.0675, 0.315, 0.8224], ["O", 0.058, 0.8071, 0.8326], ["N", 0.8672, 0.2815, 0.6876], ["Er", 0.5864, 0.8727, 0.4971], ["O", 0.1111, 0.1594, 0.6402], ["O", 0.9407, 0.3706, 0.256], ["O", 0.0762, 0.618, 0.4511], ["O", 0.6711, 0.9632, 0.1194], ["Al", 0.9035, 0.6345, 0.9409], ["Al", 0.1613, 0.0344, 0.9053], ["O", 0.187, 0.4022, 0.1277], ["O", 0.2592, 0.0155, 0.2376], ["O", 0.9861, 0.5004, 0.9881], ["O", 0.6459, 0.0697, 0.5087], ["O", 0.5753, 0.8265, 0.9351], ["Al", 0.721, 0.3302, 0.725], ["Al", 0.5304, 0.1638, 0.5454], ["Er", 0.0716, 0.9668, 0.2344], ["Al", 0.1896, 0.8121, 0.7518], ["Al", 0.7639, 0.0658, 0.4112], ["O", 0.1566, 0.3838, 0.3933], ["Al", 0.5613, 0.8619, 0.0984], ["N", 0.9563, 0.7557, 0.0418], ["Al", 0.6748, 0.5258, 0.5053], ["Al", 0.893, 0.2242, 0.3045], ["O", 0.2051, 0.7951, 0.342], ["N", 0.5765, 0.2728, 0.6695], ["Al", 0.6851, 0.5886, 0.2262], ["O", 0.7689, 0.8513, 0.7534], ["Al", 0.1424, 0.321, 0.973], ["N", 0.1615, 0.9271, 0.0348], ["N", 0.0694, 0.5907, 0.2278], ["O", 0.5826, 0.6278, 0.8029], ["Al", 0.9963, 0.1897, 0.7434], ["O", 0.0294, 0.263, 0.0668], ["Al", 0.4317, 0.6731, 0.1394], ["O", 0.444, 0.2349, 0.8704], ["Al", 0.7233, 0.5552, 0.8008], ["N", 0.4534, 0.305, 0.1055], ["Al", 0.3391, 0.3669, 0.1943], ["Al", 0.4409, 0.5698, 0.3925], ["O", 0.34, 0.601, 0.24], ["O", 0.2328, 0.9626, 0.7848], ["O", 0.292, 0.6929, 0.7883], ["N", 0.9002, 0.1666, 0.4618], ["Al", 0.6144, 0.8925, 0.7969], ["Al", 0.1121, 0.7807, 0.9896], ["O", 0.7353, 0.6882, 0.5298], ["O", 0.3987, 0.9671, 0.4272], ["O", 0.4165, 0.0348, 0.0378], ["O", 0.6, 0.5411, 0.348], ["O", 0.7933, 0.2055, 0.021], ["Al", 0.3076, 0.3044, 0.4214], ["Er", 0.5192, 0.4055, 0.951], ["O", 0.043, 0.1615, 0.2888], ["N", 0.7413, 0.1656, 0.2667], ["O", 0.4324, 0.0974, 0.6489], ["Er", 0.5965, 0.3261, 0.2859], ["Er", 0.2711, 0.0025, 0.5933], ["O", 0.4382, 0.5874, 0.9934], ["Al", 0.9655, 0.5191, 0.3534], ["Al", 0.3136, 0.9499, 0.1078], ["Al", 0.0688, 0.1297, 0.4747], ["N", 0.876, 0.6244, 0.776], ["N", 0.8355, 0.6315, 0.2976], ["O", 0.153, 0.4696, 0.6636], ["Er", 0.9688, 0.4614, 0.704], ["O", 0.4091, 0.4642, 0.7738], ["O", 0.2668, 0.2436, 0.2605], ["Al", 0.9421, 0.1471, 0.0044], ["Al", 0.5279, 0.1494, 0.7734], ["O", 0.5182, 0.5217, 0.553], ["Al", 0.1055, 0.303, 0.2404], ["Al", 0.5987, 0.672, 0.9622], ["O", 0.0939, 0.9748, 0.4534], ["N", 0.462, 0.7331, 0.4367], ["O", 0.9107, 0.0225, 0.096], ["Er", 0.2533, 0.3182, 0.7456], ["O", 0.6306, 0.0426, 0.8256], ["N", 0.41, 0.8319, 0.172], ["O", 0.5174, 0.8459, 0.6729], ["O", 0.6788, 0.4419, 0.1489], ["O", 0.1971, 0.6442, 0.0003], ["O", 0.9414, 0.7877, 0.5501], ["O", 0.4076, 0.4094, 0.3396], ["Al", 0.3345, 0.1001, 0.3475], ["Al", 0.1163, 0.5422, 0.0855], ["Al", 0.0835, 0.8105, 0.4697], ["Al", 0.3916, 0.1821, 0.0094], ["N", 0.5982, 0.6954, 0.1313], ["O", 0.9709, 0.8198, 0.3181], ["O", 0.9367, 0.4403, 0.4993], ["O", 0.7527, 0.5958, 0.9702], ["N", 0.9957, 0.0786, 0.8668], ["O", 0.2305, 0.1817, 0.9512], ["O", 0.2949, 0.5757, 0.4663], ["Al", 0.8387, 0.7675, 0.4105], ["Al", 0.1709, 0.4961, 0.5127], ["O", 0.3391, 0.347, 0.5738], ["O", 0.7066, 0.3984, 0.8714], ["Al", 0.4734, 0.4043, 0.6434], ["Al", 0.9491, 0.7062, 0.204], ["Al", 0.3647, 0.8329, 0.3387], ["Al", 0.8484, 0.3087, 0.5231], ["Er", 0.4246, 0.6803, 0.64], ["Er", 0.8978, 0.9101, 0.9031], ["O", 0.7302, 0.4779, 0.6589], ["O", 0.2037, 0.8126, 0.5945]]}, "run_times": ["r²SCAN and HSE06 on the channel's crystal in our DFT code (8 atoms): 120 s on 16 vCPUs (Intel Xeon).", "melt and quench of the insulator on the channel with PET-MAD, 10 runs (242 atoms): 845 to 1,918 s each on 16 vCPUs (AMD EPYC, Intel Xeon).", "r²SCAN relaxation of the stack in our DFT code, 10 runs (242 atoms): 141 to 527 s each on 16 vCPUs (AMD EPYC, Intel Xeon).", "melt, quench and vibrations of the glass with PET-MAD, on its energy's gradient, 6 runs (118 atoms): 3,254 to 4,582 s each on 4 vCPUs (AMD EPYC).", "r²SCAN relaxation of the glass in our DFT code, 6 runs (118 atoms): 113 to 435 s each on 16 vCPUs (AMD EPYC, Intel Xeon).", "levels of the glass in our DFT code, once with HSE06 and twice with dielectric-dependent PBE0, 6 runs (118 atoms): 158 to 586 s each on 16 vCPUs (AMD EPYC, Intel Xeon)."]}